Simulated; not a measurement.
{"formula": "Ag3Zn2", "space_group": "Fdd2", "property": "plasma frequency and Fermi velocity", "method": {"name": "r²SCAN", "program": "The DFT code and BoltzTraP2 26.3.1", "known_error": "In our tests on 28 metals, its plasma frequencies missed the measured ones by 13% in the median and were mostly too high, most of all in the magnets Fe and FeSn, at 1.7 and 2.6 times the measured."}, "notes": ["BoltzTraP2 interpolated the bands from 593 irreducible k-points. The sums over the Fermi surface are at 300 K, without spin–orbit coupling. The plasma frequency is Drude's, unscreened. All electrons are taken to have one mean free path λ, which isn't calculated. Correlations that make electrons heavier are left out."], "structure": {"cell": {"a": 9.481, "b": 13.327, "c": 5.066}, "sites": [["Ag", "8a", 0, 0, 0], ["Ag", "16b", 0.0461, 0.1015, 0.4892], ["Zn", "16b", 0.0261, 0.2026, 0.9495]], "relaxed_in": "r²SCAN", "starting_structure": "a calculated one from the Alexandria database"}, "values": {"plasma_frequency_eV": 6.92, "rms_fermi_velocity_1e5_m_per_s": 11.5, "resistivity_times_mean_free_path_1e-16_ohm_m2": 12.4, "lowest_plasma_frequency_eV": 6.55, "highest_plasma_frequency_eV": 7.2, "resistivity_times_mean_free_path_along_best_axis_1e-16_ohm_m2": 11.8, "resistivity_times_mean_free_path_along_worst_axis_1e-16_ohm_m2": 13.1}, "ground_state": {"method": "r²SCAN", "program": "dft", "energy_above_hull_meV_per_atom": 22, "magnetic_order": "none"}, "notes_on_the_results": {"notes": ["The plasma frequency is 7.20 eV along b, 6.99 along a and 6.55 along c, with a root mean square of 6.92. On their own k-mesh, these sums have 0.22 states per eV and atom at the Fermi level.", "The resistivity times λ is 11.8 × 10⁻¹⁶ Ω m² along b, 12.4 along a and 13.1 along c, with a harmonic mean of 12.4."]}, "run_times": {"this_property": ["r²SCAN single point with band energies, 5 runs (10 atoms, 324 k-points): from 12 s (bands at 90 k-points) to 45 s (bands at 593 k-points) on 16 vCPUs (AMD EPYC), summing to 2.2 min.", "BoltzTraP2, band interpolation and Boltzmann transport, 3 runs (10 atoms, 6 bands): from 9 s (240 irreducible k-points) to 13 s (593 irreducible k-points) on 4 vCPUs (AMD EPYC), summing to 33 s.", "Together these used 38 vCPU-minutes."]}}